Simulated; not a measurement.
{"formula": "CrFeSb", "space_group": "F-43m", "property": "magnetic ground state among collinear orders", "method": {"name": "r²SCAN", "program": "dft", "known_error": "On metals of V to Ni other than oxides and halides in our tests, it told rightly whether a magnet has a net moment or is an antiferromagnet in 82 of 96, made strong magnets' net moments 14% too large on average, and gave moments to 13 of 22 that have no magnetic order. Its competing phases and elements may have used any of our builds. Put on one zero, their energies agreed within 0.13 meV per atom in nine of ten, but about one magnetic run in fifty ended in another state."}, "notes": ["The moments are spins alone, and a site's is that within a sphere whose radius is about 0.4 of its atom's shortest bond.", "The values with spin–orbit coupling rest on a further run, with no atom moved and the spins started along c. All the others leave it out.", "The polarisation is averaged over about 0.1 eV.", "Moments that are too large can reverse the polarisation's sign, as they do in iron.", "r²SCAN puts the magnetic metals Cr, Fe and Co too low in energy beside many of their compounds, so one that has been made can seem unstable, most of all where that element is among its competing phases.", "In our tests r²SCAN made most magnetic metals' net moments too large, a few by over half. A weak moment can be several times too large, and even a large one may not be real.", "r²SCAN's large moments on Cr made several metals' volumes over 5% too large in our tests."], "caution": "Some of these results are doubtful; see the notes after them.", "values": {"magnetic_order": "ferrimagnetic", "kind_of_order_is_decided_in_this_method": true, "net_moment_μB_per_formula_unit": 1.07, "magnetisation_T": 0.23, "site_moments_μB": {"Cr": 3.41, "Fe": -2.59, "Sb": -0.05}, "spin_polarisation_at_fermi_level_percent": 87, "with_spin_orbit": {"sizes_of_spin_moments_μB": {"Cr": 3.41, "Fe": 2.59}, "net_spin_moment_μB_per_formula_unit": 1.08}, "without_it_on_the_same_k_points": {"sizes_of_spin_moments_μB": {"Cr": 3.41, "Fe": 2.59}, "net_spin_moment_μB_per_formula_unit": 1.07}, "list_of_orders": [{"order": "the ground state's order (spins opposed in all of the Cr–Fe pairs at 2.61 Å, none of the Cr–Cr pairs at 4.26 Å and none of the Fe–Fe pairs at 4.26 Å)", "energy_meV_per_magnetic_atom": 0}, {"order": "spins opposed in 3/4 of the Cr–Fe pairs at 2.61 Å, half of the Cr–Cr pairs at 4.26 Å and half of the Fe–Fe pairs at 4.26 Å", "energy_meV_per_magnetic_atom": 163}, {"order": "spins opposed in half of the Cr–Fe pairs at 2.61 Å, 2/3 of the Cr–Cr pairs at 4.26 Å and 2/3 of the Fe–Fe pairs at 4.26 Å", "energy_meV_per_magnetic_atom": 187}]}, "structure": {"cell": {"a": 6.032}, "sites": [["Cr", "4a", 0, 0, 0], ["Fe", "4c", 0.25, 0.25, 0.25], ["Sb", "4b", 0.5, 0.5, 0.5]], "relaxed_in": "r²SCAN", "starting_structure": "a calculated one from the Open Quantum Materials Database"}, "ground_state": {"method": "r²SCAN", "program": "dft", "energy_above_hull_meV_per_atom": 182}, "notes_on_the_results": {"notes": ["By their coarse meshes of k-points, the list's energies can be several meV off.", "Spins are opposed in all of the Cr–Fe pairs at 2.61 Å.", "This is the lowest state found from eight collinear starts. The list's distances and energies, per Cr or Fe atom, are from rougher runs with fewer k-points, on the structure relaxed from parallel spins. Some spins of a parallel start turned over by themselves, so there is no relaxed parallel state to compare with. The list leaves out further states, from +245 up."]}}